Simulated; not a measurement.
{"title": "Selective deposition: binding and first reactions of MoF₆ [molybdenum hexafluoride] on amorphous InGaZnO₄ with 6.9 OH per nm²", "notation": "A star marks what is bound to the surface.", "series": [{"series": "Selective deposition: MoF₆ [molybdenum hexafluoride] on each surface", "what_changes": "the surface"}, {"series": "Selective deposition: each precursor on amorphous InGaZnO₄ with 6.9 OH per nm²", "what_changes": "the precursor"}], "method": {"slab": "The slab was cut from a glass that the learned potential PET-MAD-S 1.6 quenched from the melt, and that r²SCAN+rVV10 relaxed to zero stress. Its lower part is held, and carries three split water molecules. That potential placed the water, and annealed the slab, and r²SCAN+rVV10 then chose among several forms. For this record DFT relaxed all but the 49 held atoms of the slab's 105 (Ga₁₂In₁₂Zn₁₂H₁₄O₅₅), in a periodic cell of 10.83 by 10.76 Å at 88° (1.16 nm²) that is 30 Å high.", "dft": "Plane-wave PAW DFT, with a cutoff of 570 eV (around which the plane waves fade out), the Γ point alone, Gaussian smearing of 0.01 eV and a dipole correction. Each gas is one molecule in a box, at the same cutoff. Structures were converged on r²SCAN+rVV10's own forces, to 0.03 eV/Å unless a doubt says otherwise, by our optimiser, in which a learned potential only chooses the next point. Each energy is then a single point with a search for lower electronic states, magnetic ones included. The values in HSE06-D3(BJ), optB88-vdW, rev-vdW-DF2 and ωB97M-V are such single points on r²SCAN+rVV10's structures, and not those methods' own minima or saddles. ωB97M-V was run only where r²SCAN+rVV10 gives the slab a gap of over 1.2 eV in all the states concerned.", "search_for_poses": "Poses of the whole molecule were proposed by the learned potential PET-MAD-S 1.6.0 and another learned potential, from 240 starts and by brief heating. DFT relaxed 7 of the lowest. The bound state is the lowest that stayed whole, of those and of the reactions' own starts, and a lower one may exist.", "search_for_reactions": "The sorts of reaction were chosen by rule, from the molecule's groups and the face's sites. Each was searched with the potential PET-MAD (PET-MAD-S 1.6, learned from r²SCAN without spin), with D3(BJ) added, from many docked starts at a few sites of each kind and from the lowest poses, by climbing from half-made bonds and by driving them. A second search with a learned potential proposed further paths. DFT followed the likeliest paths of the likeliest sorts, going by their tops and by how firmly their products are held. A product is its own path's, and a lower one may lie at another site. A saddle has a negative curvature in DFT, and was followed down on both sides. No barrier was searched for between the gas, the bound state and a path's own start. A lower path, or another reaction altogether, may exist.", "warnings": "The optimiser's points go through the program's interface for dynamics, which can warn of a trajectory's energy whenever the search jumps to an unrelated structure. A real change of electronic state at a given structure shows against its single point, and is then listed as a doubt.", "states": "All of these are r²SCAN+rVV10's, unless a key names another method. An atom's number is its place in the cell, and a bonded neighbour is any atom within about 1.3 times the sum of the covalent radii, which at a saddle can be a mere contact. Energies count from the surface before the step, with any arriving gas far away. An imaginary wavenumber is from DFT's curvature along a direction that the optimiser's model gave, so its size is a lower limit. A slab's gap and edges are those of the whole thin slab at its k-points, surface states and underside included, so they aren't the material's own. Where a molecule has no bound empty level, its LUMO is a state of its box. The dipole is the whole cell's, and is positive where its positive end is on top. Positions are those of the molecule and the atoms that hold it, with the vacuum along +z."}, "known_errors": ["This method's transition states missed our check against measurements: r²SCAN+rVV10 put 18 of 19, mostly of small molecules on silicon and metals, lower against the gas than experiments do, and was off by 0.38 eV on average (76% of their mean size, or 3.7 decades in a rate at 250 °C), and rev-vdW-DF2 by 0.30 eV (59%). A second check judged r²SCAN+rVV10's mean errors by pass marks that we fixed beforehand. Its measurements are mostly of small molecules, and its desorptions mostly of weakly bound ones, near 200 K. The 55 free-energy barriers to desorption from metals were 22% off, mostly too high, which passes, but is no better than guessing one value for all (rev-vdW-DF2 was 30% off, mostly too low, and misses). Without Au and Ag r²SCAN+rVV10's error is 32%, which would miss. The 31 on bare oxides and graphite were 18% off, which passes (rev-vdW-DF2 was 29% off, and misses). The 20 prefactors of desorption were 1.5 decades off, mostly too high, which only just passes, but is no better than guessing one value for all. The 16 free-energy barriers to a first reaction on metals were 26% off, mostly too low, which misses (rev-vdW-DF2 was 26% off, mostly too low, and misses). The 14 free-energy barriers to a layer's decomposition on metals were 51% off, mostly too high, which misses, and is no better than guessing one value for all (rev-vdW-DF2 was 50% off, and misses). The worst was four times too high, in a perfect layer that left its fragments no free site, and 3 more layers gave no value. The 10 chances that a precursor reacts at a collision were 4.2 decades off, too high in 8, which misses, and is no better than guessing one value for all (rev-vdW-DF2 was 4.0 decades off, too high in 8, and misses). About half of those references are our estimates from the dose that saturates a face, whereas the calculation is for its best site. The 12 chances that H₂ or CH₄ reacts at a collision with a metal were 1.6 decades off, too high in 12, which passes (rev-vdW-DF2 was 1.0 decades off, too high in 10, and passes). The 43 full layers' densities were 27% off, which misses. On metals the outcome was right for 42 of 43 molecules that react on heating, and 18 of 27 that leave whole, which misses. Another 5 of its slowest cases hadn't ended. No rate was checked for a precursor of Mo, Ru or Hf, on a native oxide, or for any precursor on a layer.", "In r²SCAN+rVV10, 39 bound states moved by 0.02 eV on average (1% of the binding), and by 0.2 eV at most. The tops of 34 fastest reactions moved by 0.11 eV (11% of the barrier): four were lower by 0.1 to 0.5 eV, and three were higher, the worst by 0.8 and 1.2 eV. Once a slower reaction's top fell by 0.5 eV, which made it the fastest. Both searches share their potentials and their rules for sites, so they can miss the same path.", "Outside the rates, energies are electronic ones, extrapolated to no smearing, with no zero-point, thermal or entropy terms and no spin–orbit coupling. They hold for this slab and coverage, and the slab's size wasn't varied for this case.", "The face is one ideal slab, without steps, defects or impurities other than any that its description names, and it carries one such molecule in each cell.", "These are calculated steps on ideal slabs, and no forecast of whether or where a film grows, even where the methods agree. A rule that we built on such steps called 22 of 50 published cases of selective deposition rightly (44%), where always saying “no selectivity” gets 25.", "The InGaZnO₄ slab isn't in its lowest form. The values here count from the slab as it was prepared, unless they say otherwise."], "doubts": ["This is one patch of 1.2 nm² of one glass, whose sites differ from each other and from other patches'.", "Some of these results are doubtful; see the notes after them."], "binding": {"value": {"quantity": "adsorption energy, which is negative where it binds. With its sign turned it's the barrier to desorption, if none lies in the way of adsorption", "eV": {"r²SCAN+rVV10": -2.34, "HSE06-D3(BJ)": -2.18, "optB88-vdW": -1.97, "rev-vdW-DF2": -1.79, "ωB97M-V": -2.29}, "agreement": "The slab's 5 methods with dispersion agree on the sign, and span 0.55 eV, or 24% of r²SCAN+rVV10's value."}, "relaxed_poses_above_the_lowest_in_r²SCAN+rVV10_eV": "0.00 (it reacted), 0.08 (it reacted), 0.16 (it reacted), 0.26, 0.34, 0.69, 0.82. These are the relaxations' own energies, before any search for a lower magnetic state.", "held_by": "1 bond between its Mo and the face's O, 2 bonds between its F and the face's In and 2 hydrogen bonds between its F and the face's H", "shortest_distances_Å": {"its Mo to the face's O": 1.75, "its F to the face's In": 2.18, "its F to the face's H": 1.61}, "its_most_stretched_bond": "Mo–F, by 14%", "states": {"the surface alone": {"bonded_neighbours_Å": {"In63": "O68 2.05, O100 2.10, O82 2.11, O76 2.21, O72 2.23", "O100": "H101 0.97, In63 2.10, Zn75 2.16"}, "bader_charges_e": {"In63": 1.98, "O100": -1.25}, "gap_eV": {"r²SCAN+rVV10": 1.91, "HSE06-D3(BJ)": 3.06}, "band_edges_from_the_vacuum_eV": {"r²SCAN+rVV10": {"highest_filled": -5.87, "lowest_empty": -3.96}, "HSE06-D3(BJ)": {"highest_filled": -6.7, "lowest_empty": -3.64}}, "dipole_e_Å": -0.32}, "the free molecule": {"bonded_neighbours_Å": {"Mo106": "F111 1.83, F112 1.83, F108 1.83, F110 1.83, F109 1.83, F107 1.83", "F112": "Mo106 1.83"}, "bader_charges_e": {"Mo106": 3.25, "F112": -0.54}, "homo_lumo_gap_eV": {"r²SCAN+rVV10": 4.87, "HSE06-D3(BJ)": 6.23}}, "the bound molecule": {"bonded_neighbours_Å": {"In63": "O68 2.03, O82 2.10, O76 2.18, O72 2.25, F112 2.18, F111 2.26", "O100": "Mo106 1.75, Zn73 2.05", "Mo106": "O100 1.75, F110 1.84, F109 1.87, F107 1.91, F108 1.95, F111 2.04, F112 2.09", "F112": "Mo106 2.09, In63 2.18"}, "bader_charges_e": {"In63": 2.05, "O100": -0.97, "Mo106": 3.11, "F112": -0.71, "sum over the atoms from the gas": -0.72}, "gap_eV": {"r²SCAN+rVV10": 2.12, "HSE06-D3(BJ)": 3.16}, "dipole_e_Å": -1.06}}, "vibrations": {"method": "r²SCAN+rVV10, harmonic, with imaginary wavenumbers written as negative", "moving_atoms": "H3F6MoO2", "zero_point_energy_less_the_reactants_eV": 0.06, "wavenumbers_per_cm": [3610, 3165, 2954, 1615, 959, 906, 878, 867, 828, 688, 673, 650, 561, 509, 475, 453, 425, 400, 374, 357, 351, 324, 322, 304, 269, 229, 212, 210, 161, 137, 117, 105, 91, 73, 54, 42]}, "positions_Å": "In63 1.94 13.44 16.22; O68 1.80 12.05 14.74; O72 1.33 14.82 14.55; Zn73 -0.20 8.49 16.39; O76 4.00 14.17 16.28; O82 1.24 15.16 17.19; O100 1.15 9.75 17.28; Mo106 1.84 10.71 18.57; F107 3.51 9.79 18.37; F108 0.04 10.78 19.31; F109 2.33 12.14 19.67; F110 1.90 9.57 20.01; F111 3.02 11.75 17.27; F112 0.80 12.28 17.66"}, "reactions": [{"sort": "scission of its Mo–F bond", "equation": "MoF₆ → MoF₅* + F*, with one of the face's O pulled off it and onto the Mo", "outcome": "All the structures that it had calculated, on any proposed path, were then linked to their near neighbours. The top that is given is the highest structure on the lowest such chain from the whole molecule to a product of this sort, perhaps at another site. That product lies at about -2.3 eV in r²SCAN+rVV10, but the products that are given are the first search's. Any doubts or notes on a saddle or a path are the first search's.", "doubts": ["Its top is the highest structure on the lowest way through all that DFT's search calculated, and may be no true saddle.", "Some of these results are doubtful; see the notes after them."], "values": [{"quantity": "barrier, from the bound molecule to the approximate top", "eV": {"r²SCAN+rVV10": 0.18, "HSE06-D3(BJ)": -0.13, "optB88-vdW": 0.08, "rev-vdW-DF2": 0.08, "ωB97M-V": -0.06}, "agreement": "The slab's 5 methods with dispersion disagree on the sign, and span 0.31 eV, or 172% of r²SCAN+rVV10's value."}, {"quantity": "energy of the approximate top, from the reactants apart", "eV": {"r²SCAN+rVV10": -2.16, "HSE06-D3(BJ)": -2.31, "rev-vdW-DF2": -1.7, "ωB97M-V": -2.34}}, {"quantity": "reaction energy with all the products on the surface, from the reactants apart", "eV": {"r²SCAN+rVV10": -2.28, "HSE06-D3(BJ)": -2.48, "optB88-vdW": -2.04, "rev-vdW-DF2": -1.87, "ωB97M-V": -2.47}, "agreement": "The slab's 5 methods with dispersion agree on the sign, and span 0.61 eV, or 27% of r²SCAN+rVV10's value."}], "notes": ["Where two minima follow each other on the path, the saddle between them wasn't located. They can differ in conformation or in bonding.", "In the potential, 1 of the 8 paths that were found reached the product with no saddle."], "states": [{"state": "the approximate top", "lengths_Å": {"Mo106–O100": 1.67, "F109–Zn73": 1.91}, "bonded_neighbours_Å": {"Zn73": "O69 1.83, O80 1.96, O94 2.29, F109 1.91", "O100": "Mo106 1.67", "Mo106": "O100 1.67, F112 1.85, F108 1.85, F111 1.89, F107 1.96, F110 2.02", "F109": "Zn73 1.91, Zn75 2.18"}, "bader_charges_e": {"Zn73": 1.35, "O100": -0.7, "Mo106": 3.05, "F109": -0.77}, "gap_eV": {"r²SCAN+rVV10": 1.38, "HSE06-D3(BJ)": 2.53}, "dipole_e_Å": -0.78}, {"state": "the path's end", "is": "a minimum", "energy_eV": -2.28, "lengths_Å": {"Mo106–O100": 1.67, "F109–Zn73": 1.91, "Mo106–F109": 3.58}, "bonded_neighbours_Å": {"Zn73": "O69 1.83, O80 1.96, O94 2.28, F109 1.91", "O100": "Mo106 1.67", "Mo106": "O100 1.67, F112 1.84, F111 1.84, F110 1.90, F108 1.99, F107 2.00", "F109": "Zn73 1.91, Zn75 2.15"}, "bader_charges_e": {"Zn73": 1.35, "O100": -0.69, "Mo106": 3.06, "F109": -0.77, "sum over the atoms from the gas": -0.96}, "gap_eV": {"r²SCAN+rVV10": 1.25, "HSE06-D3(BJ)": 2.4}, "dipole_e_Å": -0.73, "other_bonds_since_the_reactants": "Ga58–O67, In63–F108, Zn75–F109 and O94–H101 formed, and Ga51–O68, In63–O100, O67–Zn73, Zn75–O100 and O100–H101 parted"}], "positions_Å": {"the approximate top": "In63 12.89 13.59 16.12; O69 10.18 6.82 16.82; Zn73 10.72 8.54 16.48; Zn75 12.62 10.22 15.15; O80 10.65 9.61 14.84; O94 9.17 9.95 17.41; O100 13.08 10.98 19.96; Mo106 14.32 11.25 18.87; F107 15.12 11.50 17.09; F108 14.93 12.94 19.31; F109 11.81 9.95 17.16; F110 12.92 12.34 17.89; F111 14.31 9.46 18.24; F112 15.84 10.71 19.76", "the path's end": "In63 12.91 13.62 16.13; O69 10.17 6.82 16.81; Zn73 10.70 8.54 16.48; Zn75 12.61 10.21 15.17; O80 10.64 9.61 14.83; O94 9.16 9.95 17.41; O100 13.34 10.32 19.52; Mo106 14.52 11.38 18.99; F107 15.77 12.72 18.18; F108 13.20 12.48 18.00; F109 11.82 9.93 17.14; F110 14.83 10.51 17.32; F111 16.01 10.51 19.65; F112 14.41 12.58 20.37"}, "notes_on_the_results": {"doubts": ["Mo106–F109 parted between the path's start and intermediate 1, where no saddle was located, so the saddles given are those of other parts of the step.", "By the path's start, O100–H101 parted too. The energies include that.", "At the saddle none of the step's own bonds is clearly forming or breaking: each is either well beyond a bond's length or little changed by the unstable mode, in which F108 moves most. So it's either a very loose saddle or that of another motion on the way, such as a group's turning. Values that rest on it are this path's, and a better path may lie lower."]}}, {"sort": "exchange of its F with the face's O–H", "equation": "O–H* + MoF₆ → O–MoF₅* + HF, with that O pulled off the face in the product's settled form", "reacting_bonds": {"where_the_path's_search_began": "at an O atom bonded to two Ga and one Zn, with the proton of a neighbour, an OH bonded to one Ga", "bonds_to_form": ["H102–F112", "Mo106–O69"], "bonds_to_break": ["O66–H102"], "bonds_free_to_break_or_stay": ["Mo106–F112"]}, "outcome": "One saddle was found on the path. The product has a lower form, which a learned potential found and DFT relaxed, and the way to it wasn't calculated.", "doubts": ["Some of these results are doubtful; see the notes after them."], "values": [{"quantity": "barrier, from the bound molecule to the highest saddle", "eV": {"r²SCAN+rVV10": 1.3, "HSE06-D3(BJ)": 0.94, "optB88-vdW": 1.01, "rev-vdW-DF2": 1.02, "ωB97M-V": 1.14}, "agreement": "The slab's 5 methods with dispersion span 0.36 eV, or 28% of r²SCAN+rVV10's value."}, {"quantity": "energy of the highest saddle, from the reactants apart", "eV": {"r²SCAN+rVV10": -1.04, "HSE06-D3(BJ)": -1.24, "optB88-vdW": -0.96, "rev-vdW-DF2": -0.77, "ωB97M-V": -1.15}, "agreement": "The slab's 5 methods with dispersion agree on the sign, and span 0.47 eV, or 45% of r²SCAN+rVV10's value."}, {"quantity": "reaction energy with all the products on the surface, from the reactants apart", "eV": {"r²SCAN+rVV10": -1.56, "HSE06-D3(BJ)": -1.79, "optB88-vdW": -1.53, "rev-vdW-DF2": -1.32, "ωB97M-V": -1.66}, "agreement": "The slab's 5 methods with dispersion agree on the sign, and span 0.47 eV, or 30% of r²SCAN+rVV10's value."}, {"quantity": "reaction energy with the by-product in the gas, from the reactants apart", "eV": {"r²SCAN+rVV10": -0.54, "HSE06-D3(BJ)": -0.87, "optB88-vdW": -0.59, "rev-vdW-DF2": -0.42, "ωB97M-V": -0.78}, "agreement": "The slab's 5 methods with dispersion agree on the sign, and span 0.45 eV, or 83% of r²SCAN+rVV10's value."}, {"quantity": "the same, with the product in its settled form", "eV": {"r²SCAN+rVV10": -0.81, "HSE06-D3(BJ)": -1.24, "optB88-vdW": -0.91, "rev-vdW-DF2": -0.71, "ωB97M-V": -1.18}, "agreement": "The slab's 5 methods with dispersion agree on the sign, and span 0.53 eV, or 65% of r²SCAN+rVV10's value."}, {"quantity": "desorption energy of the by-product, which includes the surface's relaxation afterwards, with no barrier searched for", "eV": {"r²SCAN+rVV10": 1.02, "HSE06-D3(BJ)": 0.92, "optB88-vdW": 0.93, "rev-vdW-DF2": 0.9, "ωB97M-V": 0.88}, "agreement": "The slab's 5 methods with dispersion agree on the sign, and span 0.14 eV, or 14% of r²SCAN+rVV10's value."}], "states": [{"state": "the saddle", "is": "a saddle", "energy_eV": -1.04, "lengths_Å": {"H102–F112": 1.04, "Mo106–O69": 1.74, "O66–H102": 1.33, "Mo106–F112": 3.05}, "angles_deg": {"O66–H102–F112": 170, "Mo106–F112–H102": 85, "F112–Mo106–O69": 74}, "imaginary_wavenumber_per_cm": 64, "bonded_neighbours_Å": {"O66": "Ga81 1.81, Ga65 1.83", "O69": "Mo106 1.74, Ga81 2.10", "H102": "F112 1.04", "Mo106": "O69 1.74, F110 1.84, F109 1.84, F107 1.86, F108 1.90, F111 2.02", "F112": "H102 1.04"}, "bader_charges_e": {"O66": -1.29, "O69": -0.93, "H102": 0.7, "Mo106": 3.09, "F112": -0.78}, "gap_eV": {"r²SCAN+rVV10": 1.75, "HSE06-D3(BJ)": 2.87}, "dipole_e_Å": -1.4, "other_bonds_since_the_reactants": "O42–Ga81, O54–In63, Ga65–O66, Ga70–F111 and Zn73–O103 formed, and In31–O103, O42–Zn48, O54–Ga65, In64–O72, O69–Zn73 and O69–Ga84 parted"}, {"state": "the path's end", "is": "a minimum", "energy_eV": -1.56, "lengths_Å": {"H102–F112": 1.04, "Mo106–O69": 1.74, "O66–H102": 1.33}, "bonded_neighbours_Å": {"O66": "Ga81 1.81, Ga65 1.82", "O69": "Mo106 1.74, Ga81 2.11", "H102": "F112 1.04", "Mo106": "O69 1.74, F109 1.82, F110 1.84, F107 1.88, F108 1.88, F111 1.98", "F112": "H102 1.04"}, "bader_charges_e": {"O66": -1.3, "O69": -0.91, "H102": 0.71, "Mo106": 3.12, "F112": -0.8}, "gap_eV": {"r²SCAN+rVV10": 1.41, "HSE06-D3(BJ)": 2.55}, "dipole_e_Å": -1.34, "other_bonds_since_the_reactants": "O42–Ga81, O54–In63, Ga65–O66, Ga70–F111 and Zn73–O103 formed, and In31–O103, O42–Zn48, O54–Ga65, In64–O72, O69–Zn73 and O69–Ga84 parted"}, {"state": "the surface after the step", "is": "a minimum", "lengths_Å": {"Mo106–O69": 1.73}, "bonded_neighbours_Å": {"O66": "Ga81 1.78, Ga65 1.79", "O69": "Mo106 1.73, Ga81 2.14", "Mo106": "O69 1.73, F109 1.83, F110 1.85, F108 1.88, F107 1.89, F111 1.97"}, "bader_charges_e": {"O66": -1.26, "O69": -0.9, "Mo106": 3.11}, "gap_eV": {"r²SCAN+rVV10": 1.38, "HSE06-D3(BJ)": 2.52}, "band_edges_from_the_vacuum_eV": {"r²SCAN+rVV10": {"highest_filled": -6.99, "lowest_empty": -5.6}, "HSE06-D3(BJ)": {"highest_filled": -7.84, "lowest_empty": -5.32}}, "dipole_e_Å": -1.18, "other_bonds_since_the_reactants": "O42–Ga81, O54–In63, Ga65–O66, Ga70–F111 and Zn73–O103 formed, and In31–O103, O42–Zn48, O54–Ga65, In64–O72, O69–Zn73 and O69–Ga84 parted"}, {"state": "the settled product", "bonded_neighbours_Å": {"O66": "Ga81 1.76, Ga65 1.80", "O69": "Mo106 1.66", "Mo106": "O69 1.66, F109 1.84, F108 1.86, F110 1.88, F111 1.93, F107 2.07"}, "bader_charges_e": {"O66": -1.26, "O69": -0.69, "Mo106": 3.06}, "gap_eV": {"r²SCAN+rVV10": 1.22, "HSE06-D3(BJ)": 2.41}, "dipole_e_Å": -1.16}], "notes_on_the_results": {"doubts": ["By the path's start, O54–In63 and Ga70–F111 formed, and In64–O72 and Mo106–F111 parted too. The energies include that."]}}], "other_sorts_that_were_searched": [{"sort": "a reaction in which the face's O–H bond parts", "equation": "MoF₆ → MoF₆*, with new covalent bonds", "outcome": "DFT followed it, but its top, its product or its rate was unsound, so its values are left out. As calculated it wasn't clearly faster than those that are given, though it might be."}], "rates": {"about": "Rates are by transition-state theory, from each named method's energies on r²SCAN+rVV10's structures, with a value for each temperature. The spread is the range of the methods' logarithms. rev-vdW-DF2 and optB88-vdW are close kin, so their agreement shows little. Gases are ideal, with their translation, rigid rotation, symmetry number and spin. Calculated vibrations are r²SCAN+rVV10's harmonic ones, of the whole molecule and of the surface's light atoms that it engages. A small imaginary one counts as real, and any under 50 cm⁻¹ is raised to that. Estimated vibrations come from a rule of ours, which turns a gas's rigid motions into soft vibrations and is fitted to calculated ones, so their prefactors are only typical ones. On 919 calculated states, most of them outside that fit, it misses the free energy's thermal part by 12% on average (about 13-fold in a rate at 280 °C), and by far more with bulky ligands, so it's shifted to match a like calculated state where there is one. Every site is taken to cover 0.2 nm², to match the calculated one, to ignore its neighbours and to trap each molecule that strikes it while it's empty. Desorption follows from that by detailed balance. “At once” marks a constant over kT/h, about 10¹³ s⁻¹, where this theory fails and no spread is given. A reaction's rate is how fast an unreacted site is converted for good, if that were its only reaction. A product can fall back until its by-product leaves, or until a further step uses it up, which is assumed to take a second. Only the time that a site spends unreacted is counted, so a rate can exceed that step's. The rate includes the wait for a molecule, so it can't exceed the collisions, and methods that all reach that limit may still differ on the barrier. Tunnelling, other conformers and a weakly bound molecule's free gliding are left out, so the spread isn't the whole error. These are single steps on an ideal face, and not rates of growth.", "celsius": [150, 250, 350, 450], "gas_pressure_Pa": 10, "the_whole_molecule": {"vibrations": "calculated", "entropy_of_adsorption_J_per_mol_K_at_250_C_and_1_bar": -189, "desorption": {"log10_prefactor_per_second_at_250_C": 17.9, "log10_rate_constant_per_second": {"r²SCAN+rVV10": [-0.3], "rev-vdW-DF2": [6.0], "optB88-vdW": [-0.2], "HSE06-D3(BJ)": [-7.0, 1.0], "ωB97M-V": [-8.3, 0.1]}}, "log10_share_of_sites_taken_if_it_did_not_react": {"r²SCAN+rVV10": [0.0, 0.0, 0.0, 0.0], "rev-vdW-DF2": [0.0, 0.0, -0.3], "optB88-vdW": [0.0, 0.0, 0.0, -0.7], "HSE06-D3(BJ)": [0.0, 0.0, 0.0, -0.1], "ωB97M-V": [0.0, 0.0, 0.0, 0.0]}}, "reactions": [{"equation": "MoF₆ → MoF₅* + F*, with one of the face's O pulled off it and onto the Mo", "note": "An approximate top stands in for its transition state, so its rate is rough. By r²SCAN+rVV10 at 150 °C its product mostly falls back, so its rate rests on the assumed further step, and would be higher if that is quicker.", "vibrations": "calculated and estimated", "over_its_transition_state_from_the_bound_molecule": {"log10_prefactor_per_second_at_250_C": 13.4, "log10_rate_constant_per_second": {"r²SCAN+rVV10": [11.5, 11.8, 12.1, 12.3], "rev-vdW-DF2": [12.6, 12.8, 12.9, 12.9], "optB88-vdW": [12.7, 12.8, 12.9, 13.0], "HSE06-D3(BJ)": ["at once", "at once", "at once", "at once"], "ωB97M-V": ["at once", "at once", "at once", "at once"]}}, "log10_reverse_rate_constant_per_second": {"r²SCAN+rVV10": [10.5, 10.8, 11.0, 11.1], "rev-vdW-DF2": [10.1, 10.4, 10.7, 10.9], "optB88-vdW": [10.3, 10.6, 10.8, 11.0], "HSE06-D3(BJ)": [10.0, 10.4, 10.6, 10.8], "ωB97M-V": [10.5, 10.8, 11.0, 11.1], "spread": [0.5, 0.4, 0.4, 0.3]}, "log10_rate_per_site_per_second_if_it_were_the_only_reaction": {"r²SCAN+rVV10": [0.9, 1.1, 1.1], "optB88-vdW": [2.4, 2.1, 1.3], "ωB97M-V": [3.6, 3.0, 2.8]}}, {"equation": "O–H* + MoF₆ → O–MoF₅* + HF, with that O pulled off the face in the product's settled form", "vibrations": "calculated and estimated", "over_its_transition_state_from_the_bound_molecule": {"log10_prefactor_per_second_at_250_C": 13.4, "log10_rate_constant_per_second": {"r²SCAN+rVV10": [-1.3, 1.5, 3.5, 4.8], "rev-vdW-DF2": [2.1, 4.3, 5.8, 6.8], "optB88-vdW": [4.4, 5.8, 6.9], "HSE06-D3(BJ)": [3.0, 5.0, 6.3, 7.3], "ωB97M-V": [0.6, 3.1, 5.9]}}, "log10_reverse_rate_constant_per_second": {"r²SCAN+rVV10": [6.5, 7.8, 8.6, 9.3], "rev-vdW-DF2": [6.2, 7.5, 8.4, 9.1], "optB88-vdW": [7.4, 8.3, 9.0], "HSE06-D3(BJ)": [6.2, 7.5, 8.4, 9.1], "ωB97M-V": [6.6, 7.8, 8.7, 9.3]}, "desorption_of_its_by_product": {"log10_prefactor_per_second_at_250_C": 16.4, "log10_rate_constant_per_second": {"r²SCAN+rVV10": [5.0, 7.2, 8.7, 9.7], "rev-vdW-DF2": [6.4, 8.3, 9.6, 10.5], "optB88-vdW": [8.0, 9.3, 10.3], "HSE06-D3(BJ)": [6.2, 8.1, 9.4, 10.4], "ωB97M-V": [6.6, 8.5, 9.8, 10.7]}}, "log10_chance_that_a_colliding_molecule_reacts_before_it_leaves": {"r²SCAN+rVV10": [0.0, 0.0, 0.0, 0.0], "rev-vdW-DF2": [0.0, 0.0, 0.0], "optB88-vdW": [0.0, 0.0, 0.0, 0.0], "HSE06-D3(BJ)": [0.0, 0.0, 0.0, 0.0], "ωB97M-V": [0.0, 0.0, 0.0, 0.0]}, "log10_rate_per_site_per_second_if_it_were_the_only_reaction": {"r²SCAN+rVV10": [-2.8, 0.9, 3.1], "ωB97M-V": [0.3, 3.0]}}]}, "notes_on_the_results": {"doubts": ["The face has rearranged under the bound molecule, in that 1 of its In–O, 1 of its Zn–O and 1 of its O–H bonds parted. The binding includes that, and no barrier to it was searched for.", "The search for poses also met a reacted state (MoF₆ → MoF₆(O)*, with what it took from the face in brackets) at about -2.6 eV in r²SCAN+rVV10, below the bound molecule and every product on the surface that is given. No path to it is given, so the molecule may be held more firmly than these values and rates suggest."]}, "run_times": ["placing of the adsorbate's starts, by geometry alone: 3 s on 4 vCPUs (Intel Xeon).", "relaxations with a learned potential, and not DFT, 2 runs (112 atoms): 2 to 37 s each on one shared H100.", "anneals by molecular dynamics, and relaxations with a learned potential, and not DFT, 4 runs (110 to 112 atoms): 28 to 65 s each on one shared H100.", "search for poses with the learned potential PET-MAD-S 1.6.0 and D3 (112 atoms): 851 s on 16 vCPUs (Intel Xeon).", "r²SCAN+rVV10 relaxation, with the learned potential PET-MAD choosing the steps, 15 runs (105 to 112 atoms): 49 to 492 s each on 16 vCPUs (AMD EPYC, Intel Xeon).", "r²SCAN+rVV10 single point, with a search for lower electronic states, 20 runs (105 to 112 atoms): 50 to 1,013 s each on 16 vCPUs (AMD EPYC, Intel Xeon).", "r²SCAN+rVV10 relaxation of a molecule in the DFT code, with the learned potential PET-MAD choosing the steps, 2 runs (2 to 7 atoms): 32 to 37 s each on 8 vCPUs (AMD EPYC, Intel Xeon).", "r²SCAN+rVV10 single point of a molecule in the DFT code, with a search for lower electronic states, 2 runs (2 to 7 atoms): 15 to 32 s each on 8 vCPUs (AMD EPYC).", "search for the step's paths with the learned potential PET-MAD and D3(BJ), 2 runs (112 atoms): 4,154 to 5,320 s each on 16 vCPUs (AMD EPYC, Intel Xeon).", "first guesses at the step's saddles with the learned potential PET-MAD and D3(BJ), 2 runs (112 atoms): 295 to 314 s each on 16 vCPUs (Intel Xeon).", "searches for saddles and their ends with a learned potential, and not DFT, 6 runs (112 atoms): 37 to 799 s each on one shared H100.", "turning groups about their bonds, with no energies, 2 runs: 2 to 3 s each on 4 vCPUs (AMD EPYC, Intel Xeon).", "checks of the proposed structures with the learned potential PET-MAD and D3(BJ), 2 runs (112 atoms): 525 to 2,872 s each on 8 vCPUs (AMD EPYC, Intel Xeon).", "r²SCAN+rVV10 search for saddles and their ends in the DFT code, with the learned potential PET-MAD choosing the steps, 3 runs (112 atoms): 1,654 to 5,337 s each on 32 vCPUs (AMD EPYC, Intel Xeon).", "rev-vdW-DF2 single point of a molecule in the DFT code, with a search for lower electronic states, 2 runs (2 to 7 atoms): 11 to 16 s each on 8 vCPUs (AMD EPYC).", "optB88-vdW single point of a molecule in the DFT code, with a search for lower electronic states, 2 runs (2 to 7 atoms): 11 to 19 s each on 8 vCPUs (AMD EPYC).", "HSE06-D3(BJ) single point of a molecule in the DFT code, with a search for lower electronic states (7 atoms): 9 s on one H200.", "ωB97M-V single point of a molecule in the DFT code, with a search for lower electronic states (7 atoms): 13 s on one H200.", "rev-vdW-DF2 single point, with a search for lower electronic states, 4 runs (105 to 112 atoms): 83 to 238 s each on 16 vCPUs (AMD EPYC, Intel Xeon).", "optB88-vdW single point, with a search for lower electronic states, 4 runs (105 to 112 atoms): 69 to 267 s each on 16 vCPUs (AMD EPYC, Intel Xeon).", "HSE06-D3(BJ) single point, with a search for lower electronic states, 4 runs (105 to 112 atoms): 309 to 657 s each on 16 vCPUs (AMD EPYC, Intel Xeon).", "ωB97M-V single point, with a search for lower electronic states, 4 runs (105 to 112 atoms): 914 to 2,167 s each on 16 vCPUs (AMD EPYC, Intel Xeon).", "rev-vdW-DF2 single points on 3 structures in the DFT code, with a search for lower electronic states, 2 runs (112 atoms): 229 to 441 s each on 16 vCPUs (AMD EPYC).", "optB88-vdW single points on 3 structures in the DFT code, with a search for lower electronic states, 2 runs (112 atoms): 468 to 706 s each on 16 vCPUs (AMD EPYC, Intel Xeon).", "HSE06-D3(BJ) single points on 3 structures in the DFT code, with a search for lower electronic states, 2 runs (112 atoms): 913 to 1,201 s each on 16 vCPUs (AMD EPYC, Intel Xeon).", "ωB97M-V single points on 3 structures in the DFT code, with a search for lower electronic states (112 atoms): 6,732 s on 16 vCPUs (Intel Xeon).", "HSE06-D3(BJ) single point of a molecule in the DFT code, with a search for lower electronic states (2 atoms): 13 s on 8 vCPUs (AMD EPYC).", "ωB97M-V single point of a molecule in the DFT code, with a search for lower electronic states (2 atoms): 105 s on 8 vCPUs (Intel Xeon).", "rev-vdW-DF2 single points on 4 structures in the DFT code, with a search for lower electronic states (112 atoms): 257 s on 16 vCPUs (Intel Xeon).", "optB88-vdW single points on 4 structures in the DFT code, with a search for lower electronic states (112 atoms): 481 s on 16 vCPUs (Intel Xeon).", "HSE06-D3(BJ) single points on 4 structures in the DFT code, with a search for lower electronic states (112 atoms): 4,392 s on 16 vCPUs (Intel Xeon).", "ωB97M-V single points on 4 structures in the DFT code, with a search for lower electronic states (112 atoms): 4,496 s on 16 vCPUs (Intel Xeon).", "r²SCAN+rVV10 force constants by finite differences in the DFT code, 6 runs (105 to 112 atoms): 306 to 2,560 s each on 16 vCPUs (AMD EPYC, Intel Xeon).", "r²SCAN+rVV10 force constants by finite differences in the DFT code (7 atoms): 161 s on 8 vCPUs (AMD EPYC)."]}